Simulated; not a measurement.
{"formula": "AgMnO3", "space_group": "Im-3", "property": "electric field gradients and quadrupole couplings", "method": {"name": "r²SCAN+U (U = 1.7 eV on Mn)", "program": "dft", "known_error": "In our tests on 74 crystals, none a known magnet or with a U, 83 quadrupole couplings lay typically 10% from the measured ones, but small ones can be far off, and in four salts with nearly degenerate d orbitals Fe's Mössbauer splittings were mostly 1.6 to 3 times too large."}, "notes": ["The gradients are for atoms at rest. Vzz is the tensor's principal value of largest size. A coupling is the size of eQVzz/h, for the isotope's tabulated quadrupole moment Q (Stone, IAEA, INDC(NDS)-0833, 2021). A site's number counts its element's sites in the structure's order.", "The gradients are those of the magnetic state, whose order, uneven filling of the orbitals or slight distortion can give a site a gradient or an asymmetry that the structure's symmetry forbids. Where it makes a site's atoms differ, the largest is given. An NQR line leaves out the hyperfine field of that order, which would split it.", "The remaining notes are on the crystal's structure and ground state.", "r²SCAN+U can choose the wrong magnetic order, or give one to a crystal that really has none."], "caution": "Some of these results are doubtful; see the notes after them.", "structure": {"cell": {"a": 7.454}, "sites": [["Ag", "2a", 0, 0, 0], ["Ag", "6b", 0, 0.5, 0.5], ["Mn", "8c", 0.25, 0.25, 0.25], ["O", "24g", 0, 0.1867, 0.3031]], "relaxed_in": "r²SCAN+U (U = 1.7 eV on Mn)", "starting_structure": "a calculated one from the Open Quantum Materials Database"}, "values": {"sites": {"Ag1": {"Vzz_1e21_V_per_m2": 0.0}, "Ag2": {"Vzz_1e21_V_per_m2": -8.56, "asymmetry": 0.18}, "Mn": {"Vzz_1e21_V_per_m2": -0.6, "asymmetry": 0.0, "Vzz_axis": "along ⟨111⟩", "isotope": "55Mn", "quadrupole_coupling_size_MHz": 4.81, "highest_NQR_line_MHz": 1.44}, "O": {"Vzz_1e21_V_per_m2": -12.5, "asymmetry": 0.12, "isotope": "17O", "quadrupole_coupling_size_MHz": 7.73, "highest_NQR_line_MHz": 2.31}}}, "ground_state": {"method": "r²SCAN+U", "program": "dft", "energy_above_hull_meV_per_atom": 66, "magnetic_order": "ferromagnetic"}, "notes_on_the_results": {"notes": ["Among the atoms of Mn, Vzz lies along 4 different directions.", "By Löwdin's projections, Mn's d orbitals hold 4.97 electrons, and dxy + dx²−y² − (dxz + dyz)/2 − dz² is −0.02, with z along the axis of Vzz. These counts move charge from anions to cations, so they compare only between sites with like neighbours, and to about 0.03 electron. A positive imbalance makes Vzz more positive, but uneven p orbitals, which aren't counted, often outweigh it.", "At Ag2 and O, a coarser mesh of k-points may change the gradient by up to a quarter, or by 0.04 × 10²¹ V/m² where it is small.", "The remaining notes are on the crystal's structure and ground state.", "Another structure of this formula, one from the Materials Project in space group R-3, lies 9 meV per atom below the crystal.", "The electrons with a U may settle in several states, and this is the lowest that a search found in this cell.", "The crystal comes out as a metal with its U, which suits insulators: a U favours moments, and an order of charges or orbitals that would open a gap can be missed."]}, "run_times": {"this_property": ["r²SCAN+U single point with electric field gradients, 2 runs (20 atoms, spin-polarised): 20 s (8×8×8 k-mesh) and 34 s (864 k-points) on 16 vCPUs (AMD EPYC).", "r²SCAN+U single point (20 atoms, 8×8×8 k-mesh, spin-polarised): 22 s on 16 vCPUs (AMD EPYC).", "Together these used 20 vCPU-minutes."]}}